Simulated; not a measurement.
{"material": "amorphous C₈₁H₁₉ at 2.298 g/cm³", "nominal_atomic_percent": {"C": 81.0, "H": 19.0}, "how_its_cells_were_made": "Learned potentials (NEPs) cooled 6 melts of about 116 atoms (starting temperature 4000 K) at 140 K/ps, at the stated density. Of several coolings of each, the amorphous one of lowest energy was annealed by the learned potential PET-MAD. The amorphous ones were 4 from NEP89. VASP, in r²SCAN+rVV10 without spin, then relaxed each glass's atoms at 0 K. Springs hindered gas molecules from forming while it was hot. The density is an input. So fast a quench leaves far more dangling bonds than a real film has, and the composition may really crystallise or unmix.", "cell": "Number 2 of 4. One cell's values scatter about the glass's.", "atoms_in_the_cell": {"C": 94, "H": 22}, "structure": {"method": "A learned potential's quench, last relaxed in r²SCAN+rVV10 by our DFT code.", "cubic_cell_side_angstrom": 9.405, "positions_angstrom": {"C": [[5.61, 0.6, 6.36], [2.9, 4.18, 4.34], [0.52, 4.41, 6.89], [0.51, 8.95, 9.3], [8.66, 2.9, 1.08], [7.39, 7.33, 2.37], [9.23, 2.08, 6.59], [5.07, 1.3, 2.86], [4.76, 0.06, 5.22], [7.39, 3.1, 0.42], [8.51, 8.26, 4.2], [9.15, 0.72, 9.38], [0.92, 6.65, 8.29], [9.08, 3.76, 2.16], [2.15, 6.62, 9.09], [5.86, 9.09, 8.61], [4.03, 6.29, 4.27], [8.63, 5.6, 3.77], [7.82, 7.24, 7.03], [6.83, 4.94, 2.02], [1.36, 2.14, 2.87], [7.88, 0.11, 7.39], [2.35, 0.04, 3.04], [5.37, 0.51, 4.09], [3.0, 8.12, 3.09], [5.59, 6.85, 6.28], [8.91, 3.42, 6.58], [1.91, 4.0, 6.56], [7.92, 6.95, 3.71], [3.41, 5.94, 8.84], [1.64, 0.19, 1.83], [6.5, 4.05, 0.85], [3.88, 3.44, 0.87], [3.54, 8.67, 5.34], [1.16, 1.69, 7.1], [6.41, 9.04, 7.21], [1.48, 8.66, 0.85], [7.55, 9.31, 3.58], [2.26, 7.51, 0.79], [8.25, 1.02, 6.22], [3.35, 2.05, 8.03], [6.36, 2.21, 3.22], [5.1, 4.26, 0.29], [8.22, 5.95, 7.05], [4.99, 0.46, 1.62], [2.39, 9.07, 6.08], [3.51, 7.6, 4.28], [0.16, 5.62, 7.46], [0.86, 3.42, 2.98], [8.59, 8.24, 7.55], [4.6, 5.79, 0.45], [2.11, 2.86, 7.59], [7.19, 8.76, 2.36], [6.86, 1.42, 5.71], [7.94, 0.87, 8.64], [2.16, 1.3, 3.7], [6.51, 2.78, 6.22], [8.23, 4.75, 2.6], [5.3, 3.81, 8.26], [4.9, 4.55, 5.86], [6.75, 1.09, 4.22], [3.61, 5.41, 7.63], [5.92, 2.53, 7.79], [4.65, 5.76, 3.1], [3.65, 5.18, 5.22], [0.73, 5.65, 4.0], [3.77, 2.19, 0.11], [6.55, 7.69, 6.7], [7.26, 5.08, 6.48], [6.73, 6.41, 1.61], [3.12, 7.26, 1.91], [7.58, 3.76, 6.38], [2.02, 3.37, 5.18], [6.96, 2.04, 8.86], [5.88, 3.51, 3.85], [4.33, 1.02, 0.42], [0.01, 1.74, 0.88], [5.98, 5.55, 6.08], [4.1, 6.21, 1.88], [6.74, 0.63, 0.0], [4.57, 0.32, 8.53], [2.74, 5.36, 6.45], [0.23, 7.93, 8.37], [4.79, 1.46, 7.5], [1.0, 1.4, 1.76], [5.82, 6.79, 0.55], [5.72, 4.68, 3.12], [4.66, 4.52, 7.33], [2.42, 1.88, 5.04], [5.97, 8.1, 0.27], [6.37, 9.23, 1.24], [5.41, 3.32, 5.27], [1.41, 4.29, 4.01], [1.94, 0.96, 6.09]], "H": [[1.7, 3.23, 8.54], [8.61, 8.24, 5.27], [4.04, 3.25, 1.92], [3.47, 3.67, 3.59], [2.98, 4.06, 0.79], [8.22, 5.08, 4.63], [4.64, 2.55, 5.3], [8.76, 0.46, 5.45], [1.82, 8.31, 6.62], [3.8, 9.04, 8.16], [3.5, 1.91, 5.18], [4.39, 9.02, 1.93], [1.01, 1.07, 7.97], [1.2, 6.19, 3.17], [2.83, 1.11, 8.09], [2.07, 6.2, 6.37], [4.12, 1.82, 2.97], [7.06, 2.33, 2.41], [0.1, 8.46, 3.79], [7.01, 6.83, 4.3], [0.92, 6.24, 4.9], [4.56, 7.17, 6.25]]}}, "density": {"method": "It's an input.", "g_per_cm3": 2.3}, "pressure": {"method": "The static pressure at that density, in r²SCAN+rVV10 by our DFT code.", "known_error": "It was within 1.5 GPa of VASP's in 19 films. It depends on the quench, and isn't a prediction of a deposited film's stress.", "gpa": 6.9}, "thermal_conductivity": {"method": "Calculated by the harmonic theory of Allen and Feldman, in r²SCAN+rVV10 without spin, by our plane-wave PAW DFT code. That relaxed the cell's atoms again at its volume, to 0.003 eV/Å, and found its force constants by perturbation theory, at 500 eV and the k-point (¼, ¼, ¼). They were interpolated to 4×4×4 wavevectors. The long-ranged forces of the Born charges are left out in this cell, where the filled and empty levels at that k-point, which may be a defect's, lie within 0.5 eV, and the levels there are smeared by 0.05 eV. A mode's diffusivity sums its couplings to the others by the heat flux, and we gave that sum's delta function a Gaussian's standard deviation of 2.8 meV, which is four spacings of the lower half of the modes. The modes have Bose–Einstein statistics, and the structure is frozen at every temperature. Anharmonicity, the long free paths of sound waves, any electrons' heat and a film's interfaces are left out.", "known_error": "It failed its check, and can read far too low. For 17 films of silicon nitride, silicon and carbon at room temperature, it gave a median 0.7 of the measured value, and 0.4 to 1.0 for eight in ten. It told them apart no better than one constant does. Hydrogenated silicon came out at a third of the measured value, and a bulk diamond-like carbon at under a tenth. Three carbon films read 0.8 to 1.5 at room temperature, and 0.4 to 0.9 at 100 K.", "cautions": ["Some of these results are doubtful; see the notes after them."], "at_300_k_w_per_m_k": 1.69, "along_x_y_and_z_at_300_k_w_per_m_k": [1.47, 2.17, 1.43], "by_temperature_w_per_m_k": {"100 K": 0.412, "150 K": 0.759, "200 K": 1.11, "250 K": 1.42, "300 K": 1.69, "400 K": 2.11, "500 K": 2.39, "600 K": 2.58}, "notes_on_the_results": {"cautions": ["In this cell, halving or doubling the Gaussian changes the value at 100 K by 17%."]}}, "notes_on_the_results": {"remarks": ["2 of the 6 melts ended with crystallites or stacked layers, and are left out."]}, "run_times": ["r²SCAN+rVV10 relaxation, perturbation theory and Allen–Feldman sums in our DFT code (116 atoms): 376 s on 16 vCPUs (AMD EPYC)."]}